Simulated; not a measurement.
{"formula": "Hf3NbMn8", "space_group": "P3m1", "property": "magnetic ground state among collinear orders", "method": {"name": "r²SCAN", "program": "dft", "known_error": "On metals of V to Ni other than oxides and halides in our tests, it told rightly whether a magnet has a net moment or is an antiferromagnet in 82 of 96, made strong magnets' net moments 14% too large on average, and gave moments to 13 of 22 that have no magnetic order. Its competing phases and elements may have used any of our builds. Put on one zero, their energies agreed within 0.13 meV per atom in nine of ten, but about one magnetic run in fifty ended in another state."}, "notes": ["The moments are spins alone, and a site's is that within a sphere whose radius is about 0.4 of its atom's shortest bond.", "A label such as Hf1 counts that element's sites, in the structure's order.", "The values with spin–orbit coupling rest on a further run, with no atom moved and the spins started along c. All the others leave it out.", "Plain r²SCAN's moments in the antiferromagnetic metals that we tested were about right where the measured ones are large, but 1 to 2 μB too high where those are about 2 μB or less. Plain r²SCAN also gives moments, small or large, to many metals that have no magnetic order.", "r²SCAN's large moments on Mn made several metals' volumes over 5% too large in our tests."], "caution": "Some of these results are doubtful; see the notes after them.", "values": {"magnetic_order": "antiferromagnetic", "kind_of_order_is_decided_in_this_method": true, "net_moment_μB_per_formula_unit": 0.0, "site_moments_μB": {"Hf1": [0.17, -0.17], "Hf2": [0.24, -0.24], "Hf3": [0.2, -0.2], "Nb": [0.49, -0.49], "Mn1": [3.14, -3.14], "Mn2": [3.11, -3.11], "Mn3": [3.12, -3.12, 3.02, -3.02], "Mn4": [3.13, -3.13, 3.02, -3.02]}, "with_spin_orbit": {"sizes_of_spin_moments_μB": {"Hf": 0.2, "Nb": 0.48, "Mn": {"from": 3.01, "to": 3.13}}}, "without_it_on_the_same_k_points": {"sizes_of_spin_moments_μB": {"Hf": 0.2, "Nb": 0.48, "Mn": {"from": 3.01, "to": 3.14}}}, "list_of_orders": [{"order": "the ground state's order (spins opposed in all of the Mn2–Mn4 pairs at 2.51 Å, all of the Mn2–Mn3 pairs at 2.51 Å and 2/3 of the Mn4–Mn4 pairs at 2.54 Å)", "energy_meV_per_magnetic_atom": -19.1}, {"order": "spins opposed in all of the Mn2–Mn4 pairs at 2.51 Å, all of the Mn2–Mn3 pairs at 2.51 Å and none of the Mn4–Mn4 pairs at 2.54 Å (0.9 μB on Nb)", "energy_meV_per_magnetic_atom": 0}, {"order": "spins opposed in all of the Mn2–Mn4 pairs at 2.51 Å, 2/3 of the Mn2–Mn3 pairs at 2.51 Å and none of the Mn4–Mn4 pairs at 2.54 Å (0.8 μB on Nb)", "energy_meV_per_magnetic_atom": 30}]}, "structure": {"cell": {"a": 5.132, "c": 8.211}, "sites": [["Hf", "1a", 0, 0, 0], ["Hf", "1a", 0, 0, 0.367], ["Hf", "1b", "1/3", "2/3", 0.5059], ["Nb", "1b", "1/3", "2/3", 0.865], ["Mn", "1c", "2/3", "1/3", 0.4355], ["Mn", "1c", "2/3", "1/3", 0.9346], ["Mn", "3d", 0.4954, 0.5046, 0.1831], ["Mn", "3d", 0.8373, 0.1627, 0.6867]], "relaxed_in": "r²SCAN", "starting_structure": "a calculated one, made by putting other elements into a structure from the Materials Project or the Crystallography Open Database and relaxing it with the learned potential PET-OMat"}, "ground_state": {"method": "r²SCAN", "program": "dft", "energy_above_hull_meV_per_atom": 0}, "notes_on_the_results": {"notes": ["By their coarse meshes of k-points, the list's energies can be several meV off.", "Spins are opposed in 2/3 of the Mn3–Mn3 pairs at 2.50 Å and in 2/3 of the Mn4–Mn4 pairs at 2.50 Å.", "This is the lowest state found from 50 collinear starts. The list's distances and energies, per Mn, are from rougher runs with fewer k-points, on the structure relaxed from parallel spins. With the two compared states relaxed and with the full k-points, this state lies 62 meV per Mn below the state that parallel spins led to. Some spins of a parallel start turned over by themselves, so there is no relaxed parallel state to compare with. The list leaves out further states, from +34 up.", "By our own fit to the orders' energies, the couplings compete. So a non-collinear order, which this search leaves out, may be lower.", "In its magnetic order, a distortion strains the crystal by up to 1.2% and shifts atoms by up to 0.09 Å, which is averaged out in the structure that is given."]}}